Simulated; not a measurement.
{"title": "On HfF₄(100), one Hf atom takes 2 Me₂amd in exchange for the surface's halide", "sort": "ligand exchange", "process": "A model of a step in thermal atomic layer etching. Materials and reagents are varied systematically, so this pair needn't be a known or workable etch.", "surface": "HfF₄(100). The reacting atom is one of the top Hf atoms, chosen for its low coordination. It starts with 6 F as neighbours, of which 1 F is terminal.", "notation": "Each energy is that of its equation's right side less the left, so it's negative where energy is released. What isn't in square brackets is a gas. Me₂amd is N,N'-dimethylacetamidinate.", "series": [{"series": "On fluorides and fluorinated surfaces, a metal atom takes 2 Me₂amd in exchange for the surface's halide", "what_changes": "the surface", "here": "HfF₄(100)"}, {"series": "On surfaces of HfF₄, a metal atom takes 2 Me₂amd in exchange for the surface's halide", "what_changes": "the face or the site", "here": "HfF₄(100)"}, {"series": "On HfF₄(100), one Hf atom takes 2 of an anionic ligand in exchange for the surface's halide", "what_changes": "the ligand", "here": "Me₂amd"}, {"series": "On HfF₄(100), one Hf atom takes one Me₂amd after another", "what_changes": "their number", "here": 2}], "method": {"slab": "The slab was cut from the crystal, at r²SCAN+rVV10's lattice, as a stoichiometric and nonpolar one whose ending the learned potential PET-MAD chose. Both its sides were relaxed in r²SCAN+rVV10 before its lowest atoms were held. For this record DFT relaxed all but the 54 held atoms of the slab's 160 (Hf₃₂F₁₂₈), in a periodic cell of 12.51 by 12.51 Å at 104° (1.52 nm²) that is 32.5 Å high.", "dft": "Plane-wave PAW DFT in our DFT code, with a cutoff of 570 eV (around which the plane waves fade out), the Γ point alone, Gaussian smearing of 0.02 eV and a dipole correction. Each gas is one molecule in a box, at the same cutoff. Structures were converged on r²SCAN+rVV10's own forces, to 0.03 eV/Å unless a doubt says otherwise, by our optimiser, in which a learned potential only chooses the next point. Each energy is then a single point with a search for lower electronic states, magnetic ones included. The values in HSE06-D3(BJ), rev-vdW-DF2, RPBE and ωB97M-V are such single points on r²SCAN+rVV10's structures, and not those methods' own minima or saddles. RPBE has no dispersion term, so can put a state that dispersion binds, as it does a large adsorbed molecule, far too high.", "search": "Each changed surface was searched with the potential PET-MAD-S 1.6, learned from r²SCAN without spin, with D3(BJ) added, in 144 to 480 relaxations from random starts, short hot dynamics, ligands placed anew and hops of anions. Only forms in which every ligand is whole and bonded to the reacting atom, and no other metal atom has moved by over 1.6 Å, were counted. Those counts include a deeper search, from new starts and with more moves of anions, for the surface with 2 Me₂amd on its Hf atom and 2 F fewer and the surface without its Hf atom and 4 F. The vacancy was also searched without the limit on moves, which gained 0.1 eV at most. More starts were then made from these states' forms and their relatives' (with other ligands, or more or fewer, on this slab or a like one), and most were first relaxed and ranked with a second learned potential. Such a start led DFT to the given form of [the surface with 2 Me₂amd on its Hf atom and 2 F fewer]. This record's counts and times leave out that ranking, and the starts that weren't kept. Molecules' shapes and spins were searched with the learned potential OrbMol-v2. DFT relaxed the lowest one or few of each, and its own lowest is given. A lower form may exist.", "crystal": "The bulk crystal is HfF₄ in the space group C2/c, relaxed in r²SCAN+rVV10, with a 3×3×4 mesh of k-points."}, "known_errors": ["This sort missed our check against the temperatures at which chlorosilanes and TiCl₄ begin to etch fluoride powders, which tests only an order. Over 17 cases, the energy of an atom's whole removal from one flat face in r²SCAN+rVV10 put 28 of 38 like pairs (74%) in the measured order, where the mark was 75% and chance gives 50%. Those cases rest on seven slabs, and no other ligand or sort of surface was tested.", "A search with twice the effort and another seed led DFT to a form of one of the changed surfaces over 0.1 eV lower in 11 of 46 repeated cases (by up to 1.33 eV). Those repeats were made without any deeper search. On halides, slabs with 1.5 to 2.1 times the atoms changed 12 cases' energies by 0.076 eV on average (2.1% of their mean size), and by at most 0.22. VASP, on the same structures and where it found the same total moments, changed 26 cases' energies by 0.035 eV on average (1.3% of their mean size), and by at most 0.18. A finer k-mesh changed 24 cases' energies by 0.007 eV on average (0.2% of their mean size), and by at most 0.08.", "With two or more ligands on the atom, one search alone can miss a far lower form. ", "Molecules and crystals passed our check of the changes between like cases, against measured or tabulated enthalpies, which include the vibrations that these energies lack. r²SCAN+rVV10's mean errors, with their shares of the enthalpies' mean size, were 0.17 eV (5%) for 19 sublimations of halides, 0.10 eV (9%) for 13 gaseous dimers and adducts, 0.31 eV (33%) for 9 gas reactions that each exchange two to four F for Cl (half of it from InF₃ alone) and 0.33 eV (35%) for 4 reactions that form gaseous acetylacetonates. In the first two groups its values mostly lie above the enthalpies. On r²SCAN+rVV10's structures the four shares were 4, 8, 50 and 52% in HSE06-D3(BJ); 11, 10, 39 and 46% in rev-vdW-DF2; 43, 42, 41 and 53% in RPBE; 4, 5, 35 and 24% in ωB97M-V.", "Energies are electronic ones, extrapolated to no smearing, with no zero-point, thermal or entropy terms and no spin–orbit coupling. They hold for this slab and coverage, and the slab's size wasn't varied for this case.", "These are differences between minima. No barrier was calculated, nor any decomposition of the ligands, and each gas is the one written molecule, though some would condense or form larger ones."], "values": [{"quantity": "energy to take up the last ligand from its acid", "definition": "[the surface with 1 Me₂amd on its Hf atom and 1 F fewer] + H(Me₂amd) → [the surface with 2 Me₂amd on its Hf atom and 2 F fewer] + HF", "eV": {"r²SCAN+rVV10": 0.04, "HSE06-D3(BJ)": 0.17, "rev-vdW-DF2": 0.37, "ωB97M-V": 0.02}}, {"quantity": "energy for the atom to leave with its ligands", "definition": "[the surface with 2 Me₂amd on its Hf atom and 2 F fewer] → [the surface without its Hf atom and 4 F] + HfF₂(Me₂amd)₂", "eV": {"r²SCAN+rVV10": 4.74, "HSE06-D3(BJ)": 4.1, "rev-vdW-DF2": 3.35, "RPBE": -0.7, "ωB97M-V": 4.76}, "agreement": "The 4 methods with dispersion agree on the sign, and span 1.41 eV, or 30% of r²SCAN+rVV10's value. RPBE, without dispersion, has the opposite sign to r²SCAN+rVV10."}, {"quantity": "energy for the atom to leave as its plain halide", "definition": "[the starting surface] → [the surface without its Hf atom and 4 F] + HfF₄", "eV": {"r²SCAN+rVV10": 3.65, "HSE06-D3(BJ)": 3.23, "rev-vdW-DF2": 2.69, "RPBE": 0.81, "ωB97M-V": 3.69}, "agreement": "The 4 methods with dispersion agree on the sign, and span 1.00 eV, or 27% of r²SCAN+rVV10's value. RPBE, without dispersion, has the same sign as r²SCAN+rVV10."}, {"quantity": "energy of the whole removal from this site", "definition": "[the starting surface] + 2 H(Me₂amd) → [the surface without its Hf atom and 4 F] + HfF₂(Me₂amd)₂ + 2 HF", "eV": {"r²SCAN+rVV10": 4.29, "HSE06-D3(BJ)": 3.75, "rev-vdW-DF2": 3.4, "RPBE": 2.03, "ωB97M-V": 4.21}, "agreement": "The 4 methods with dispersion agree on the sign, and span 0.89 eV, or 21% of r²SCAN+rVV10's value. RPBE, without dispersion, has the same sign as r²SCAN+rVV10."}, {"quantity": "energy of the whole removal from the bulk crystal", "definition": "[one Hf atom's share of the bulk crystal] + 2 H(Me₂amd) → HfF₂(Me₂amd)₂ + 2 HF", "eV": {"r²SCAN+rVV10": 3.37, "HSE06-D3(BJ)": 2.91, "rev-vdW-DF2": 2.69, "RPBE": 1.71, "ωB97M-V": 3.3}, "agreement": "The 4 methods with dispersion agree on the sign, and span 0.68 eV, or 20% of r²SCAN+rVV10's value. RPBE, without dispersion, has the same sign as r²SCAN+rVV10."}], "notes": ["In the search for the surface with 2 Me₂amd on its Hf atom and 2 F fewer, the learned potential met a form 0.42 eV below the given one, in which a ligand was no longer bonded to the reacting atom, and which DFT didn't calculate. That form was passed over, so the state may be metastable."], "states": {"about": "All of these are r²SCAN+rVV10's, unless a key names another method. An atom's number is its place in the cell, and a bonded neighbour is any atom within about 1.3 times the sum of the covalent radii. A slab's gap and edges are those of the whole thin slab at its k-points, surface states and underside included, so they aren't the material's own. Where a molecule has no bound empty level, its LUMO is a state of its box. The dipole is the whole cell's, and is positive where its positive end is on top. Numbers differ from state to state. Positions are those of the reacting atom, its ligands and their bonded neighbours, or of the atoms around a vacancy, with the vacuum along +z.", "each": [{"state": "the starting surface", "formula": "Hf₃₂F₁₂₈", "bonds_that_tie_it_to_the_surface_Å": {"Hf30": [2.01, 2.02, 2.02, 2.04]}, "bader_charges_e": {"Hf30": 2.91}, "gap_eV": {"r²SCAN+rVV10": 6.05, "HSE06-D3(BJ)": 7.61}, "band_edges_from_the_vacuum_eV": {"r²SCAN+rVV10": {"highest_filled": -10.83, "lowest_empty": -4.78}, "HSE06-D3(BJ)": {"highest_filled": -11.99, "lowest_empty": -4.38}}, "dipole_e_Å": 0.0, "positions_Å": "Hf30 4.20 6.51 17.83; F109 5.38 6.00 16.17; F117 4.10 4.52 18.15; F128 5.95 7.34 18.35; F134 3.69 8.34 17.14; F139 2.76 6.08 16.46; F148 3.32 6.80 19.46"}, {"state": "the surface with 1 Me₂amd on its Hf atom and 1 F fewer", "formula": "Hf₃₂C₄H₉N₂F₁₂₇", "other_starts_relaxed_by_dft_lie_higher_by_eV": [0.01, 0.15], "bonded_neighbours_Å": {"Hf30": "F147 2.06, F117 2.06, F128 2.08, F138 2.12, F109 2.12, N164 2.14, N160 2.14, C162 2.58"}, "bonds_that_tie_it_to_the_surface_Å": {"Hf30": [2.06, 2.06, 2.08, 2.12, 2.12]}, "ligands'_bonds_to_metal_atoms_Å": ["Me₂amd: N160–Hf30 2.14, C162–Hf30 2.58, N164–Hf30 2.14"], "rise_from_its_starting_place_Å": 0.1, "bader_charges_e": {"Hf30": 2.83, "N160": -1.34, "N164": -1.35, "sum over the ligands": -0.43}, "gap_eV": {"r²SCAN+rVV10": 2.55, "HSE06-D3(BJ)": 3.58}, "dipole_e_Å": 1.02}, {"state": "the surface with 2 Me₂amd on its Hf atom and 2 F fewer", "formula": "Hf₃₂C₈H₁₈N₄F₁₂₆", "other_starts_relaxed_by_dft_lie_higher_by_eV": [0.18, 0.45, 0.58, 0.67], "bonded_neighbours_Å": {"Hf30": "F128 2.04, F117 2.05, F109 2.07, F134 2.10, F139 2.14, N178 2.12, N159 2.26, C179 2.81"}, "bonds_that_tie_it_to_the_surface_Å": {"Hf30": [2.04, 2.05, 2.07, 2.1, 2.14]}, "ligands'_bonds_to_metal_atoms_Å": ["Me₂amd: N159–Hf30 2.26, N163–Hf21 2.13", "Me₂amd: N174–Hf24 2.27, N178–Hf30 2.12"], "rise_from_its_starting_place_Å": 0.03, "bader_charges_e": {"Hf30": 2.82, "N159": -1.28, "N163": -1.32, "N174": -1.29, "N178": -1.32, "sum over the ligands": -0.96}, "gap_eV": {"r²SCAN+rVV10": 3.15, "HSE06-D3(BJ)": 4.18}, "band_edges_from_the_vacuum_eV": {"r²SCAN+rVV10": {"highest_filled": -6.09, "lowest_empty": -2.93}, "HSE06-D3(BJ)": {"highest_filled": -6.66, "lowest_empty": -2.49}}, "dipole_e_Å": 1.55, "positions_Å": "Hf21 7.58 8.76 17.89; Hf24 2.96 2.72 17.85; Hf30 4.29 6.48 17.86; F109 5.42 5.99 16.20; F117 4.09 4.44 17.84; F128 5.64 8.01 17.85; F134 3.35 8.27 17.29; F139 2.86 6.06 16.34; N159 5.79 5.80 19.41; C160 5.23 4.70 20.25; C161 7.07 6.07 19.72; C162 7.82 5.13 20.62; N163 7.73 7.14 19.27; C164 8.95 7.52 19.98; H165 5.48 4.86 21.30; H166 4.15 4.71 20.17; H167 5.58 3.72 19.94; H168 7.52 4.10 20.45; H169 8.89 5.20 20.44; H170 7.64 5.36 21.67; H171 9.22 8.56 19.74; H172 9.82 6.92 19.71; H173 8.80 7.51 21.07; N174 1.91 4.03 19.38; C175 1.08 3.15 20.23; C176 1.84 5.32 19.70; C177 0.77 5.79 20.65; N178 2.71 6.25 19.25; C179 2.77 7.52 19.98; H180 1.45 2.13 20.15; H181 1.17 3.43 21.28; H182 0.03 3.16 19.94; H183 -0.13 5.20 20.53; H184 0.53 6.83 20.48; H185 1.10 5.69 21.69; H186 1.94 8.19 19.75; H187 2.84 7.36 21.06; H188 3.68 8.07 19.70"}, {"state": "H(Me₂amd)", "formula": "C₄H₁₀N₂", "other_starts_relaxed_by_dft_lie_higher_by_eV": [0.05], "bonded_neighbours_Å": {"H1": "N2 1.00"}, "bader_charges_e": {"H1": 0.39, "N6": -1.24}}, {"state": "HF", "formula": "HF", "bonded_neighbours_Å": {"H1": "F2 0.92"}, "bader_charges_e": {"H1": 0.72, "F2": -0.72}}, {"state": "the surface without its Hf atom and 4 F", "formula": "Hf₃₁F₁₂₄", "other_starts_relaxed_by_dft_lie_higher_by_eV": [0.05, 0.13, 0.31], "bonded_neighbours_Å": {"F136": "Hf30 1.91", "F115": "Hf24 1.88", "Hf29": "F143 1.86, F129 2.03, F123 2.05, F128 2.06, F127 2.06, F137 2.08", "Hf22": "F52 2.02, F50 2.03, F112 2.04, F53 2.04, F45 2.08, F118 2.08, F111 2.09", "F126": "Hf21 1.88", "Hf25": "F139 1.88, F131 1.91, F122 2.13, F141 2.14, F117 2.15, F114 2.16, F108 2.20"}, "gap_eV": {"r²SCAN+rVV10": 5.8, "HSE06-D3(BJ)": 7.39}, "dipole_e_Å": -0.1, "positions_Å": "Hf21 -1.84 -3.47 17.81; Hf22 -2.16 -6.42 15.01; Hf24 2.93 2.53 17.92; Hf25 -0.41 0.39 17.89; Hf29 2.57 10.26 16.90; F115 2.97 4.06 19.01; F126 -1.27 -4.56 19.22; F136 2.88 6.15 16.21"}, {"state": "HfF₂(Me₂amd)₂", "formula": "HfC₈H₁₈N₄F₂", "bonded_neighbours_Å": {"Hf1": "F2 1.92, F3 1.93, N8 2.19, N19 2.19, N4 2.25, N23 2.25, C6 2.67, C21 2.67"}, "bader_charges_e": {"Hf1": 2.71, "F2": -0.73, "F3": -0.73, "N4": -1.35, "N8": -1.34, "N19": -1.34, "N23": -1.35}, "homo_lumo_gap_eV": {"r²SCAN+rVV10": 3.84, "HSE06-D3(BJ)": 4.8}, "positions_Å": "Hf1 10.60 8.85 10.32; F2 11.18 9.82 11.89; F3 11.46 7.17 10.69; N4 10.42 10.70 9.06; C5 9.69 11.93 8.90; C6 11.40 10.33 8.25; C7 11.88 11.10 7.06; N8 11.94 9.16 8.62; C9 13.00 8.53 7.87; H10 8.94 11.99 9.69; H11 9.16 11.98 7.94; H12 10.32 12.82 8.98; H13 11.70 10.51 6.15; H14 12.95 11.26 7.12; H15 11.37 12.06 6.96; H16 12.71 8.33 6.83; H17 13.91 9.13 7.85; H18 13.24 7.58 8.34; N19 8.53 8.91 11.05; C20 7.72 9.43 12.11; C21 8.02 8.24 10.01; C22 6.56 7.94 9.89; N23 8.95 7.90 9.13; C24 8.67 7.14 7.94; H25 8.36 9.94 12.83; H26 7.18 8.64 12.65; H27 6.97 10.16 11.76; H28 5.99 8.87 9.88; H29 6.33 7.37 9.00; H30 6.23 7.37 10.77; H31 7.97 7.65 7.27; H32 8.26 6.15 8.17; H33 9.60 6.99 7.40"}, {"state": "HfF₄", "formula": "HfF₄", "bonded_neighbours_Å": {"Hf1": "F5 1.89, F2 1.89, F4 1.89, F3 1.89"}, "bader_charges_e": {"Hf1": 2.78, "F5": -0.69}}]}, "run_times": ["r²SCAN+rVV10 relaxation in our DFT code, with the learned potential PET-MAD choosing the steps, 17 runs (155 to 188 atoms): 59 to 508 s each on 16 vCPUs (AMD EPYC, AMD EPYC 9755, Intel Xeon).", "r²SCAN+rVV10 single point in our DFT code, with a search for lower electronic states, 17 runs (155 to 188 atoms): 144 to 913 s each on 16 vCPUs (AMD EPYC, AMD EPYC 9755, Intel Xeon).", "search for low forms with the learned potential PET-MAD and D3(BJ), 5 runs (155 to 188 atoms): 1,863 to 6,040 s each on 16 vCPUs (AMD EPYC, Intel Xeon).", "search for low forms with the learned potential PET-MAD and D3(BJ), 3 runs (155 to 160 atoms): 2,916 to 3,122 s each on 32 vCPUs (AMD EPYC).", "rev-vdW-DF2 single point in our DFT code, with a search for lower electronic states, 5 runs (155 to 188 atoms): 68 to 272 s each on 16 vCPUs (AMD EPYC, AMD EPYC 9755, Intel Xeon).", "RPBE single point in our DFT code, with a search for lower electronic states, 5 runs (155 to 188 atoms): 55 to 297 s each on 16 vCPUs (AMD EPYC, AMD EPYC 9755, Intel Xeon).", "HSE06-D3(BJ) single point in our DFT code, with a search for lower electronic states, 2 runs (155 to 160 atoms): 26 to 29 s each on one H200.", "ωB97M-V single point in our DFT code, with a search for lower electronic states, 2 runs (155 to 160 atoms): 72 to 75 s each on one H200.", "HSE06-D3(BJ) single point in our DFT code, with a search for lower electronic states (174 atoms): 965 s on 16 vCPUs (AMD EPYC).", "a run of our DFT code that needed more memory (174 atoms): 2,002 s on 16 vCPUs (AMD EPYC).", "ωB97M-V single point in our DFT code, with a search for lower electronic states (174 atoms): 4,420 s on 32 vCPUs (AMD EPYC 9755).", "HSE06-D3(BJ) single point in our DFT code, with a search for lower electronic states, 2 runs (155 to 188 atoms): 26 to 29 s each on one H100.", "ωB97M-V single point in our DFT code, with a search for lower electronic states, 2 runs (155 to 188 atoms): 75 to 77 s each on one H100.", "search for a molecule's low forms with the learned potential OrbMol-v2, 4 runs (2 to 33 atoms): 16 to 343 s each on 8 vCPUs (AMD EPYC, Intel Xeon).", "r²SCAN+rVV10 relaxation of a molecule in our DFT code, with the learned potential OrbMol-v2 choosing the steps, 5 runs (2 to 33 atoms): 12 to 128 s each on 16 vCPUs (AMD EPYC).", "r²SCAN+rVV10 single point of a molecule in our DFT code, with a search for lower electronic states, 4 runs (2 to 16 atoms): 32 to 57 s each on 8 vCPUs (AMD EPYC).", "rev-vdW-DF2 single point of a molecule in our DFT code, with a search for lower electronic states, 3 runs (2 to 16 atoms): 18 to 47 s each on 8 vCPUs (AMD EPYC).", "RPBE single point of a molecule in our DFT code, with a search for lower electronic states, 3 runs (2 to 16 atoms): 9 to 29 s each on 8 vCPUs (AMD EPYC).", "HSE06-D3(BJ) single point of a molecule in our DFT code, with a search for lower electronic states (16 atoms): 27 s on 16 vCPUs (AMD EPYC).", "ωB97M-V single point of a molecule in our DFT code, with a search for lower electronic states (16 atoms): 129 s on 16 vCPUs (AMD EPYC).", "HSE06-D3(BJ) single point of a molecule in our DFT code, with a search for lower electronic states (2 atoms): 19 s on 8 vCPUs (AMD EPYC).", "ωB97M-V single point of a molecule in our DFT code, with a search for lower electronic states (2 atoms): 66 s on 8 vCPUs (AMD EPYC).", "r²SCAN+rVV10 single point of a molecule in our DFT code, with a search for lower electronic states (33 atoms): 122 s on 16 vCPUs (AMD EPYC).", "rev-vdW-DF2 single point of a molecule in our DFT code, with a search for lower electronic states (33 atoms): 57 s on 16 vCPUs (AMD EPYC).", "RPBE single point of a molecule in our DFT code, with a search for lower electronic states (33 atoms): 50 s on 16 vCPUs (AMD EPYC).", "HSE06-D3(BJ) single point of a molecule in our DFT code, with a search for lower electronic states, 2 runs (5 to 33 atoms): 11 to 15 s each on one H200.", "ωB97M-V single point of a molecule in our DFT code, with a search for lower electronic states (33 atoms): 50 s on one H200.", "ωB97M-V single point of a molecule in our DFT code, with a search for lower electronic states (5 atoms): 17 s on one H100.", "r²SCAN+rVV10 single point of the bulk crystal in our DFT code, with a search for lower electronic states (30 atoms): 32 s on 16 vCPUs (AMD EPYC).", "rev-vdW-DF2 single point of the bulk crystal in our DFT code, with a search for lower electronic states (30 atoms): 13 s on 16 vCPUs (AMD EPYC).", "RPBE single point of the bulk crystal in our DFT code, with a search for lower electronic states (30 atoms): 12 s on 16 vCPUs (AMD EPYC).", "HSE06-D3(BJ) single point of the bulk crystal in our DFT code, with a search for lower electronic states (30 atoms): 26 s on one H200.", "ωB97M-V single point of the bulk crystal in our DFT code, with a search for lower electronic states (30 atoms): 43 s on one H200."]}